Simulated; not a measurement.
{"formula": "SrCrO4", "space_group": "P2_1/c", "property": "large polarons", "method": {"name": "r²SCAN, by Fröhlich's model and Feynman's solution of it, from the band masses, the Born charges and the vibrations at Γ", "program": "dft", "known_error": "In our tests on six simple semiconductors and halides, the electrons' coupling lay within 20% of the value that follows from measurements in five (listed by Devreese, arXiv:cond-mat/0004497) and was half of it in CuCl (whose measured phonon we took from memory), and holes, edges of d or f bands and compounds of Pb, Bi or Po weren't tested."}, "notes": ["Masses are in electron masses, at the polar phonons' energy from each band edge, and α is the Fröhlich coupling. The model leaves out short-range forces, which can trap a carrier whatever its α.", "Here k is in the reciprocal vectors of the cell that is given.", "The remaining notes are on the crystal's structure and ground state.", "In a chromate or an alkali metal's vanadate, the gap in r²SCAN can be too wide, as four were by 15 to 23% in our tests."], "caution": "Some of these results are doubtful; see the notes after them.", "structure": {"cell": {"a": 6.734, "b": 7.392, "c": 8.595, "beta": 126.57}, "sites": [["Sr", "4e", 0.1709, 0.1578, 0.2731], ["Cr", "4e", 0.3119, 0.6652, 0.1971], ["O", "4e", 0.1199, 0.6618, 0.6197], ["O", "4e", 0.2003, 0.5046, 0.2568], ["O", "4e", 0.33, 0.6019, 0.0238], ["O", "4e", 0.4071, 0.2202, 0.1217]], "relaxed_in": "r²SCAN", "starting_structure": "a measured one from the Crystallography Open Database"}, "values": {"electron_frohlich_coupling": null, "electron_polaron_binding_meV": null, "electron_polaron_mass_m_e": null, "hole_frohlich_coupling": null, "hole_polaron_binding_meV": null, "hole_polaron_mass_m_e": null, "mean_longitudinal_polar_phonon_meV": 39}, "ground_state": {"method": "r²SCAN", "program": "dft", "energy_above_hull_meV_per_atom": 0, "magnetic_order": "none"}, "notes_on_the_results": {"notes": ["ε∞ is 3.38 and ε₀ is 9.04, and 1/ε∞ − 1/ε₀, as a mean over directions, is 0.184. The longitudinal polar modes that screen most lie between 22 and 124 meV. One mean stands for them only roughly.", "Electrons, at a point near k = (0.1, 0.17, 0.13): the conductivity mass is 6.6, and α uses ⟨√m⟩² = 12, over 2 bands. Summed over the polar modes, α is 12.81, and with a mean phonon of 39 meV the length √(ħ/2mω) is 2.8 Å. The polaron is bound by 795 meV, and its mass is 3000. The bands' mixing, which is left out, would make the polaron heavier. By direction and band, the masses run from about 4.5 to 64 or more, so one mass stands for them only roughly. The polaron's binding and mass are unsure, since so strongly coupled a carrier may well trap itself and hop, which a large polaron's model doesn't describe. None of these numbers for the electrons counts as a value, since in r²SCAN another valley at a point near k = (0.48, 0.22, 0.01), or a flat stretch of the band, lies within 0.05 eV of their edge, and the model leaves that out.", "Holes, at the zone-boundary point k = (0.5, 0, 0): the conductivity mass is 3.6, and α uses ⟨√m⟩² = 4.0. Summed over the polar modes, α is 7.24, and with a mean phonon of 39 meV the length √(ħ/2mω) is 4.9 Å. The polaron is bound by 334 meV, and its mass is 140. With the band's anisotropy, the coupling is taken to add to the polaron's mass as α = 8.32 would in a round band. By direction and band, the masses run from about 2.5 to 10 or more, so one mass stands for them only roughly. The polaron's binding and mass are unsure, since so strongly coupled a carrier may well trap itself and hop, which a large polaron's model doesn't describe. None of these numbers for the holes counts as a value, since in r²SCAN another valley at Γ, or a flat stretch of the band, lies within 0.05 eV of their edge, and the model leaves that out."]}, "run_times": {"this_property": ["r²SCAN DFPT Γ-point phonons, permittivity and Born charges with their ground state (24 atoms, 36 k-points, further k-points of its own for the field's response): 3.1 min on 16 vCPUs (AMD EPYC).", "r²SCAN single point with band energies, 4 runs (24 atoms, 36 k-points): from 9 s (bands at 15 k-points) to 35 s (bands at 393 k-points) on 16 vCPUs (AMD EPYC), summing to 74 s.", "r²SCAN single point with band energies, 3 runs (24 atoms, 36 k-points): from 17 s (bands at 1 k-point) to 20 s (bands at 5 k-points) on 4 vCPUs (AMD EPYC), summing to 54 s.", "Together these used 73 vCPU-minutes."]}}